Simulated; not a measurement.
{"formula": "CsTlF2", "space_group": "C2/m", "property": "band gap", "method": {"name": "HSE06, without phonons or spin–orbit coupling, but for the values that name the coupling", "program": "dft", "known_error": "In our tests on ten halides of Tl or Pb, HSE06 without spin–orbit coupling missed the measured gap by 0.3 eV on average, either way."}, "notes": ["HSE06's band edges were sought on its k-mesh, at points where the ground state's bands lie at or near their edges, and where its own levels pointed to a narrower gap. So a place that symmetry doesn't fix is usually taken from those bands, and is only rough.", "The change that spin–orbit coupling makes to the gap is from HSE06 made self-consistent with it.", "In our tests on five halides of Tl or Pb, HSE06's gap with the coupling was 0.4 to 1.0 eV narrower than the measured one.", "Coordinates of k are in the reciprocal axes of the conventional cell."], "values": {"band_gap_eV": 4.73, "gap_type": "indirect", "valence_top_at": "near k = (0, 0.46, 0.5)", "conduction_bottom_at": "near k = (0, 0.46, 0)", "least_direct_gap_eV": 4.85, "least_direct_gap_at": "near k = (0, 0.46, 0)", "band_gap_with_spin_orbit_eV": 4.57, "least_direct_gap_with_spin_orbit_eV": 4.68}, "structure": {"cell": {"a": 13.175, "b": 5.541, "c": 6.197, "beta": 117.73}, "sites": [["Cs", "4i", 0.1154, 0, 0.3654], ["Tl", "4i", 0.3647, 0, 0.0975], ["F", "4i", 0.1512, 0, 0.8936], ["F", "4i", 0.3549, 0, 0.4654]], "relaxed_in": "r²SCAN", "starting_structure": "a calculated one from the Alexandria database"}, "ground_state": {"method": "r²SCAN", "program": "dft", "energy_above_hull_meV_per_atom": 11, "band_gap_eV": 4.13, "band_gap_with_spin_orbit_eV": 3.95, "magnetic_order": "none"}, "run_times": {"this_property": ["HSE06 single point with band energies, 2 runs (8 atoms): 7 s (16 k-points, bands at 2 k-points) and 9 s (36 k-points, bands at 4 k-points) on 16 vCPUs (AMD EPYC).", "HSE06+SOC single point with band energies (8 atoms, 16 k-points, bands at 2 k-points): 39 s on 16 vCPUs (AMD EPYC).", "Together these used 15 vCPU-minutes."]}}